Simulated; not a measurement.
{"material": "amorphous SiO₂/largely crystalline HfO₂ with an oxide layer of 75% Li and 25% Ta", "family": "dipole layers between amorphous silica and largely crystalline hafnia", "design": {"dopant": "Ta", "codopant": "Li", "share": 75}, "added_cations_1e14_per_cm2": {"Li": 5.44, "Ta": 1.81}, "method": "Learned potentials made this structure. NEP89 quenched the two films, and PET-MAD relaxed them, and then, with every mass set to 25 u, melted the middle of the stack at 5000 K, held it at 3200 K for 4.5 ps, cooled it to 1400 K in 9 ps and then to 100 K, and relaxed it. r²SCAN at 500 eV (PAW, Γ point, dipole correction) then relaxed it for up to 12 steps, towards 0.12 eV/Å. Atoms tagged 0 stayed where the potentials put them, and those tagged 2 moved as one body. The undoped stacks' and crystalline oxides' values were calculated beforehand in the DFT code, with the same PAW files. A threshold shift is the vacuum step of a blank, which is the same stack with a layer of HfO₂, less this stack's.", "check_against_measurements": "This method missed its check: for six elements, differences between mean shifts were 0.32 V off, where 0.25 was allowed and predicting no change gives 0.44. That supports a large change's direction, and not its size. The other quantities are unchecked. No measured shift was compared for Li.", "limits": "There is no silicon channel, gate metal or fixed charge, and the layer was put at the interface by hand. The potentials have no explicit long-range electrostatics. PET-MAD's energies favour large dipoles more than r²SCAN's do, so it probably exaggerates differences between layers. The slab's free faces can set its gap. The melt's height is fixed by an assumed volume for each oxide, which the added thickness mostly repeats.", "note": "This is one small glass. Its step scatters from glass to glass by 0.6 to 1.2 V, depending on the layer, so only the mean of many is a prediction. A state's shares are as the DFT code divides it among the atoms, and another division would give other shares.", "zero_of_the_shifts": "The blank only adds HfO₂ to HfO₂, which should shift nothing, yet its vacuum step lies 0.26 ± 0.05 V from that of the stack with no layer, for an unknown cause. So the zero of these shifts is unsure by about that much, and those from the blank were mostly more negative than the measured ones.", "threshold_shift_of_all_cells_V": {"mean": -0.899, "standard_error": 0.077, "cells": 127, "mean_from_the_stack_with_no_layer": -0.644}, "r2SCAN": {"vacuum_step_hafnia_less_silica_eV": 0.565, "slab_gap_eV": 3.748, "highest_filled_state_shares": {"O": 0.95, "Si": 0.0, "Hf": 0.05, "Li": 0.0, "Ta": 0.0}, "lowest_empty_state_shares": {"O": 0.67, "Si": 0.3, "Hf": 0.0, "Li": 0.02, "Ta": 0.0}, "threshold_shift_V": -2.149, "largest_force_left_eV_per_angstrom": 0.73, "dopants": {"Li": {"effective_coordination_number": 2.53, "oxygen_bond_angstrom": 1.919, "share_of_its_oxygens_on_Si": 0.71, "share_of_its_oxygens_on_Hf": 0.29}, "Ta": {"effective_coordination_number": 4.23, "oxygen_bond_angstrom": 1.91, "share_of_its_oxygens_on_Si": 0.22, "share_of_its_oxygens_on_Hf": 0.67}}, "Si_O_Si_bridges": 45, "oxygens_on_one_Si": 6, "O_O_bonds": 0}, "structure_from_the_learned_potentials": {"cell_angstrom": [10.5, 10.5, 28.0], "elements": "O O Si O O O O Si O O O Si O O O Si O Si Si O O O O O O O Si O Si Si O O O Si O O Si O Si O Si O O O O Si O O Si O Si O O O O Si O O Si O O Si Si O O Si Si O Si Si O O O Hf O Hf O Hf Hf Hf Hf Hf O O O O O Hf O O O O O O O Hf O Hf O Hf O Hf O O Hf O Hf O Hf O O O Hf O O O O Hf O O O O O Hf O Hf Hf O O O Hf O Hf O O O O Hf O Hf O O O O O O Li O Li O Ta O Li Ta O Li O Li O Li", "tags": "0111011001111001111101001101100101010000011001100000110001111011000011011112221212222212111212112221222111221211112221221212112112111111222221211111111111111111", "positions_angstrom": [[8.967, 6.445, 8.297], [0.032, 10.451, 13.368], [1.544, 3.6, 12.022], [5.14, 6.685, 9.893], [9.405, 0.626, 8.183], [8.816, 6.459, 12.52], [9.14, 4.782, 10.383], [9.169, 3.607, 6.428], [5.308, 5.463, 5.469], [5.736, 3.235, 13.117], [10.21, 8.435, 11.664], [8.701, 7.945, 11.887], [2.82, 7.001, 11.118], [7.286, 8.563, 8.06], [1.901, 3.538, 7.71], [0.527, 9.842, 12.025], [8.503, 0.231, 10.577], [2.049, 4.337, 9.108], [9.712, 10.339, 9.582], [2.873, 9.431, 9.79], [4.008, 9.13, 7.549], [3.623, 4.717, 9.266], [6.119, 5.39, 7.902], [0.86, 5.498, 8.97], [4.249, 1.913, 11.335], [7.395, 3.056, 15.065], [3.455, 10.267, 8.545], [7.74, 1.449, 12.828], [3.021, 8.642, 11.182], [6.698, 5.622, 6.35], [3.082, 10.198, 5.387], [0.496, 0.12, 10.536], [2.336, 0.606, 7.721], [7.549, 0.15, 11.907], [7.866, 4.524, 6.003], [1.164, 2.412, 13.037], [9.377, 0.523, 6.556], [7.292, 7.122, 5.994], [1.704, 3.716, 6.107], [3.676, 7.601, 5.254], [1.979, 0.696, 6.126], [2.089, 9.363, 12.272], [4.604, 8.474, 11.616], [3.804, 6.419, 7.434], [4.608, 0.813, 9.068], [4.28, 2.624, 12.757], [6.097, 0.121, 11.155], [8.884, 2.026, 6.103], [8.414, 7.812, 8.971], [9.402, 3.874, 8.013], [4.685, 5.792, 8.625], [0.396, 0.261, 5.978], [1.657, 3.435, 10.409], [3.09, 3.821, 12.674], [2.661, 4.949, 5.544], [9.754, 5.168, 8.918], [0.123, 4.007, 5.745], [0.424, 4.786, 12.284], [7.328, 2.891, 13.483], [5.035, 5.939, 12.575], [7.83, 7.706, 10.477], [7.172, 8.71, 6.426], [9.316, 4.984, 12.035], [6.513, 2.487, 9.939], [8.358, 9.813, 6.057], [4.127, 9.036, 5.933], [3.829, 6.07, 5.851], [2.122, 2.226, 5.55], [4.465, 6.787, 11.429], [5.444, 1.427, 10.32], [5.762, 9.239, 5.76], [9.693, 8.797, 9.05], [9.103, 2.096, 17.016], [7.389, 3.313, 17.078], [3.674, 1.833, 18.674], [3.77, 9.535, 21.212], [0.269, 5.654, 22.691], [2.018, 1.698, 22.315], [3.708, 8.476, 17.319], [7.266, 4.291, 21.222], [5.549, 5.916, 18.618], [2.019, 6.951, 22.32], [9.009, 5.701, 20.74], [7.271, 8.099, 22.746], [9.006, 0.45, 20.728], [0.268, 8.097, 22.742], [3.823, 9.771, 19.026], [0.268, 4.288, 21.217], [7.232, 9.846, 19.07], [8.955, 9.835, 17.058], [7.146, 1.845, 18.537], [5.521, 8.421, 20.931], [5.588, 4.486, 17.095], [2.017, 5.7, 20.736], [2.035, 4.367, 17.444], [0.175, 8.521, 17.249], [7.266, 2.846, 22.744], [7.268, 9.537, 21.212], [9.015, 3.175, 20.928], [8.971, 5.946, 18.635], [9.018, 8.421, 20.928], [0.267, 9.536, 21.213], [7.263, 0.404, 22.686], [8.984, 4.618, 17.074], [7.246, 8.489, 17.535], [0.342, 8.359, 15.315], [9.014, 1.7, 22.314], [5.517, 3.174, 20.93], [1.98, 0.619, 18.638], [5.52, 5.703, 20.738], [1.937, 9.717, 17.259], [6.227, 10.446, 14.368], [0.162, 3.419, 17.33], [0.618, 3.947, 15.304], [3.77, 0.401, 22.685], [2.02, 3.171, 20.925], [0.269, 2.844, 22.737], [9.036, 0.715, 18.536], [5.516, 0.451, 20.726], [3.769, 8.095, 22.742], [7.292, 4.565, 19.026], [2.019, 8.421, 20.928], [5.552, 7.374, 17.066], [5.52, 6.95, 22.324], [5.562, 9.906, 17.034], [3.851, 3.409, 17.314], [5.516, 1.697, 22.315], [7.227, 7.123, 19.013], [3.911, 4.544, 19.078], [0.26, 0.403, 22.684], [5.457, 0.724, 18.59], [0.29, 7.046, 18.716], [2.044, 5.967, 18.636], [0.174, 9.854, 19.082], [2.045, 1.925, 16.393], [0.404, 1.854, 18.675], [7.265, 5.654, 22.702], [9.017, 6.951, 22.324], [3.765, 2.843, 22.744], [3.768, 4.288, 21.218], [2.015, 0.448, 20.732], [0.128, 4.552, 19.08], [3.768, 5.653, 22.694], [3.778, 7.059, 18.861], [5.195, 1.862, 16.641], [8.346, 3.923, 12.729], [8.133, 2.971, 9.605], [3.67, 9.386, 15.337], [6.002, 8.786, 10.389], [8.843, 7.336, 17.095], [2.029, 2.9, 14.786], [3.807, 1.615, 13.987], [1.143, 6.672, 15.32], [4.831, 0.372, 15.304], [7.863, 9.164, 12.587], [9.582, 9.684, 14.714], [2.157, 7.155, 16.914], [4.858, 4.981, 14.089], [3.494, 3.969, 15.275], [1.717, 9.438, 14.529]]}, "structure_after_r2SCAN": {"cell_angstrom": [10.5, 10.5, 28.0], "elements": "O O Si O O O O Si O O O Si O O O Si O Si Si O O O O O O O Si O Si Si O O O Si O O Si O Si O Si O O O O Si O O Si O Si O O O O Si O O Si O O Si Si O O Si Si O Si Si O O O Hf O Hf O Hf Hf Hf Hf Hf O O O O O Hf O O O O O O O Hf O Hf O Hf O Hf O O Hf O Hf O Hf O O O Hf O O O O Hf O O O O O Hf O Hf Hf O O O Hf O Hf O O O O Hf O Hf O O O O O O Li O Li O Ta O Li Ta O Li O Li O Li", "tags": "0111011001111001111101001101100101010000011001100000110001111011000011011112221212222212111212112221222111221211112221221212112112111111222221211111111111111111", "positions_angstrom": [[8.967, 6.445, 8.297], [0.235, 10.586, 13.63], [1.395, 3.607, 11.914], [5.11, 6.666, 9.919], [9.405, 0.626, 8.183], [8.742, 6.464, 12.534], [9.061, 4.841, 10.377], [9.169, 3.607, 6.428], [5.308, 5.463, 5.469], [5.417, 3.009, 12.849], [10.124, 8.585, 11.905], [8.64, 7.977, 11.95], [2.711, 7.012, 11.078], [7.286, 8.563, 8.06], [1.901, 3.538, 7.71], [0.523, 9.969, 12.158], [8.34, 0.176, 10.561], [2.04, 4.35, 9.084], [9.627, 10.373, 9.623], [2.819, 9.428, 9.753], [4.008, 9.13, 7.549], [3.61, 4.718, 9.264], [6.119, 5.39, 7.902], [0.86, 5.498, 8.97], [3.887, 1.717, 11.216], [6.794, 3.06, 14.9], [3.455, 10.267, 8.545], [7.586, 1.392, 12.879], [2.94, 8.651, 11.152], [6.698, 5.622, 6.35], [3.082, 10.198, 5.387], [0.342, 0.202, 10.659], [2.336, 0.606, 7.721], [7.39, 0.15, 11.894], [7.866, 4.524, 6.003], [0.914, 2.226, 12.546], [9.377, 0.523, 6.556], [7.292, 7.122, 5.994], [1.704, 3.716, 6.107], [3.676, 7.601, 5.254], [1.979, 0.696, 6.126], [2.052, 9.424, 12.217], [4.51, 8.437, 11.611], [3.804, 6.419, 7.434], [4.608, 0.813, 9.068], [3.911, 2.49, 12.62], [5.936, 0.09, 11.19], [8.884, 2.026, 6.103], [8.414, 7.812, 8.971], [9.402, 3.874, 8.013], [4.685, 5.792, 8.625], [0.396, 0.261, 5.978], [1.493, 3.468, 10.307], [2.932, 3.834, 12.457], [2.661, 4.949, 5.544], [9.754, 5.168, 8.918], [0.123, 4.007, 5.745], [0.235, 4.716, 12.357], [6.974, 2.858, 13.357], [4.828, 5.891, 12.606], [7.84, 7.727, 10.497], [7.172, 8.71, 6.426], [9.14, 4.957, 12.05], [6.312, 2.54, 10.149], [8.358, 9.813, 6.057], [4.127, 9.036, 5.933], [3.829, 6.07, 5.851], [2.122, 2.226, 5.55], [4.34, 6.76, 11.439], [5.269, 1.411, 10.399], [5.762, 9.239, 5.76], [9.685, 8.809, 9.119], [8.034, 1.818, 16.858], [6.362, 3.045, 16.912], [2.79, 1.577, 18.435], [2.817, 9.268, 20.909], [-0.684, 5.387, 22.389], [1.064, 1.432, 22.012], [2.827, 8.138, 17.032], [6.313, 4.024, 20.919], [4.573, 5.643, 18.303], [1.066, 6.684, 22.017], [8.055, 5.434, 20.437], [6.317, 7.832, 22.444], [8.053, 0.184, 20.426], [-0.685, 7.83, 22.44], [2.88, 9.505, 18.737], [-0.685, 4.021, 20.914], [6.324, 9.565, 18.801], [7.961, 9.584, 16.779], [6.213, 1.608, 18.458], [4.568, 8.154, 20.628], [4.55, 4.246, 16.717], [1.064, 5.433, 20.434], [1.018, 3.932, 17.085], [-0.911, 8.294, 16.978], [6.312, 2.579, 22.441], [6.314, 9.27, 20.909], [8.062, 2.908, 20.625], [8.047, 5.686, 18.337], [8.064, 8.154, 20.625], [-0.686, 9.269, 20.91], [6.309, 0.137, 22.383], [8.029, 4.361, 16.824], [6.285, 8.213, 17.262], [-0.537, 8.218, 15.057], [8.061, 1.433, 22.011], [4.563, 2.907, 20.628], [1.137, 0.268, 18.288], [4.566, 5.436, 20.435], [1.003, 9.253, 16.986], [5.628, 10.2, 14.277], [-0.886, 3.104, 17.075], [-0.431, 2.617, 15.109], [2.816, 0.134, 22.382], [1.066, 2.904, 20.622], [-0.685, 2.577, 22.434], [8.07, 0.429, 18.3], [4.562, 0.184, 20.424], [2.815, 7.829, 22.439], [6.302, 4.299, 18.697], [1.065, 8.154, 20.625], [4.632, 7.07, 16.754], [4.566, 6.683, 22.022], [4.656, 9.63, 16.848], [2.878, 3.052, 16.978], [4.563, 1.43, 22.012], [6.271, 6.846, 18.706], [2.914, 4.264, 18.724], [-0.693, 0.136, 22.382], [4.554, 0.489, 18.373], [-0.59, 6.745, 18.277], [1.14, 5.604, 18.264], [-0.781, 9.556, 18.764], [1.734, 1.104, 16.155], [-0.46, 1.512, 18.254], [6.312, 5.387, 22.399], [8.064, 6.684, 22.021], [2.812, 2.576, 22.441], [2.815, 4.021, 20.916], [1.062, 0.182, 20.429], [-0.797, 4.293, 18.809], [2.815, 5.386, 22.391], [2.838, 6.791, 18.615], [4.534, 1.655, 16.422], [8.028, 3.919, 12.594], [7.68, 3.52, 9.948], [2.935, 9.135, 15.082], [5.928, 8.732, 10.41], [7.878, 7.068, 16.788], [1.174, 1.982, 14.536], [3.35, 1.426, 13.757], [0.523, 6.706, 14.915], [4.139, 0.11, 15.099], [7.772, 9.196, 12.646], [9.035, 9.705, 14.347], [1.508, 6.663, 16.485], [4.05, 4.963, 14.019], [2.257, 3.436, 14.949], [1.033, 9.395, 15.04]]}, "run_times": ["melt and quench of 2 cells with the learned potential PET-MAD, 64 runs (160 atoms): 2,686 to 5,239 s each on 4 vCPUs (AMD EPYC, Intel Xeon).", "r²SCAN relaxation, 127 runs (160 atoms): 99 to 911 s each on 16 vCPUs (AMD EPYC, Intel Xeon).", "HSE06 single point, 3 runs (160 atoms): 622 to 738 s each on 16 vCPUs (Intel Xeon)."]}